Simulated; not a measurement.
{"material": "amorphous As₈Se₉₂", "family": "selector and phase-change alloys", "design": {"base": "Se", "second": "As", "second_percent": 8, "third": null, "third_percent": 0, "fourth": null, "fourth_percent": 0}, "nominal_atomic_percent": {"As": 8.0, "Se": 92.0}, "method": "One cell of this glass, which learned potentials quenched from the melt and DFT then relaxed. One cell's values scatter about the glass's. The melts were cooled under a load, which was chosen to bring six trial glasses near their measured densities. So fast a quench leaves more disorder than a real glass has, and the composition may really crystallise or unmix. VASP then calculated the cells in r²SCAN+rVV10 at one k-point, without spin. A cell counts as relaxed if no force is over 0.15 eV/Å. A learned potential proposes how the ions follow a strain or a field, and directions in which it slides are pinned. That can leave one cell's modulus a fifth too high. The moduli are Voigt's averages, an upper bound. Neighbours are counted within 0.4 Å of the sum of their covalent radii but not across four-membered rings, and their means are over the atoms. The mean bond length averages each kind of bond's median. The formation energy is from the elements' crystals and molecules, whose runs had their own cutoff and k-meshes, with no correction. The electrons' responses are plain r²SCAN's. The spectrum is of independent electrons on a finer mesh, with the empty bands raised by HSE06's shift. Tauc's line is fitted where α is 100,000 to 400,000 per cm. The index is at 1550 nm, from that spectrum alone. The index leaves out the defects' absorption, below the Tauc gap or under 0.25 eV in r²SCAN. A nearly gapless cell's index can be a fifth from the others'.", "check_against_measurements": {"summary": "Against measurements on chalcogenide films and glasses, this method's mean error, and its root-mean-square error in a change, were: density 3% low and 4% (32 cases, and 1 with no value); Young's modulus 14% low and 20% (32 cases); index 7% high and 11% (18 cases); dielectric constant κ 4% high and 24% (8 cases, and 2 with no value); Tauc gap 22% low and 29% (27 cases). Over amorphous materials of all sorts, they were 1% high and 2% for 50 bond lengths, and 1% high and 13% for 53 coordination numbers. Between like materials the Tauc gap did no better than predicting no change. There were too few cases to judge dielectric constant κ. No formation energy or thermal conductivity was compared.", "properties": {"density": {"bar": "met", "least_change_taken_as_resolved": "10%"}, "Young's modulus": {"bar": "missed, with an error in a change of 20%, against a bar of 13% and 44% for predicting no change", "least_change_taken_as_resolved": "22%"}, "refractive index": {"bar": "missed, with an error in a change of 11%, against a bar of 3.5% and 22% for predicting no change", "least_change_taken_as_resolved": "13%"}, "mean bond length": {"bar": "missed, with an error in a change of 2.7% among films, against a bar of 2% and 22% for predicting no change", "least_change_taken_as_resolved": "4%"}, "mean coordination number": {"bar": "missed, with an error in a change of 13% (15% among films), against a bar of 10% and 69% for predicting no change", "least_change_taken_as_resolved": "17%"}}, "failed": {"Tauc gap, between like materials": "an error in a change of 29%, against a bar of 9% and 24% for predicting no change"}}, "atoms_in_the_cell": {"As": 8, "Se": 92}, "density_g_per_cm3": 4.185, "youngs_modulus_gpa": 12.28, "mean_coordination": 2.08, "mean_bond_length_angstrom": 2.369, "formation_energy_ev_per_atom": 0.062, "static_dielectric_constant": 7.959, "refractive_index": 2.62, "tauc_gap_ev": 1.542, "bulk_modulus_gpa": 10.424, "shear_modulus_gpa": 4.71, "electronic_dielectric_constant": 6.778, "hse06_gap_between_levels_at_gamma_ev": 1.628, "failures": [], "structure_from_the_learned_potential": {"cubic_cell_side_angstrom": 14.588, "positions_angstrom": {"As": [[0.416, 14.511, 8.512], [12.028, 8.032, 5.836], [11.538, 9.987, 13.052], [3.36, 2.851, 1.926], [0.737, 3.703, 13.353], [10.567, 7.831, 8.986], [2.181, 0.459, 13.889], [5.737, 9.303, 8.728]], "Se": [[11.38, 0.045, 10.096], [0.605, 0.929, 3.363], [11.261, 10.322, 5.691], [5.721, 8.758, 2.545], [8.901, 0.781, 3.534], [12.993, 3.07, 13.577], [2.556, 1.871, 10.446], [6.742, 11.976, 14.122], [4.668, 8.868, 12.711], [3.581, 10.496, 13.967], [9.373, 6.495, 4.045], [0.387, 6.304, 6.35], [1.15, 8.673, 9.369], [6.883, 3.974, 14.086], [2.802, 1.586, 3.92], [9.315, 7.945, 11.008], [14.36, 8.4, 5.471], [13.439, 0.934, 14.464], [2.558, 11.759, 12.256], [7.376, 2.658, 9.182], [7.737, 0.906, 10.7], [6.361, 6.937, 1.225], [13.752, 1.89, 4.931], [13.375, 13.722, 6.932], [2.829, 7.335, 12.31], [6.93, 1.477, 7.143], [3.612, 13.87, 12.321], [0.546, 5.226, 0.639], [11.096, 1.685, 2.227], [8.178, 11.463, 3.256], [3.935, 4.086, 13.227], [4.801, 5.627, 9.534], [14.326, 4.116, 9.878], [5.222, 9.447, 6.383], [13.947, 11.796, 10.434], [10.615, 5.444, 9.21], [11.841, 12.381, 13.111], [12.924, 11.416, 4.389], [10.34, 14.061, 4.858], [11.559, 7.249, 3.603], [2.272, 0.484, 7.038], [9.925, 1.299, 11.462], [9.874, 2.049, 0.332], [9.605, 10.188, 11.609], [0.136, 14.508, 12.776], [6.613, 14.443, 4.453], [0.044, 12.012, 5.831], [10.265, 13.229, 0.032], [0.631, 5.089, 4.377], [1.317, 12.424, 9.262], [4.495, 2.609, 11.512], [7.921, 10.206, 8.244], [7.774, 9.245, 3.682], [6.559, 6.042, 7.931], [5.479, 6.229, 5.906], [9.555, 3.593, 6.337], [3.693, 5.09, 2.765], [1.224, 8.902, 11.721], [5.341, 13.14, 8.151], [0.123, 8.942, 1.99], [8.956, 8.387, 7.201], [4.912, 2.545, 6.565], [9.634, 14.181, 7.049], [0.039, 12.591, 1.392], [9.896, 7.551, 0.198], [10.612, 9.728, 0.661], [2.734, 6.076, 0.804], [7.656, 7.877, 14.105], [4.934, 11.382, 9.661], [2.213, 13.378, 1.15], [7.604, 4.58, 11.865], [14.556, 10.514, 0.268], [5.231, 0.536, 0.314], [0.149, 5.442, 11.763], [11.131, 1.183, 8.081], [7.213, 12.393, 5.261], [5.693, 2.213, 1.924], [6.0, 13.145, 1.425], [5.74, 4.03, 4.959], [2.395, 8.818, 2.562], [9.568, 4.167, 4.072], [1.816, 3.571, 8.964], [13.411, 8.412, 9.195], [13.18, 3.997, 4.012], [2.849, 9.387, 6.212], [8.349, 13.431, 13.287], [3.535, 13.152, 6.627], [2.668, 10.534, 4.186], [6.212, 6.35, 11.227], [11.509, 4.667, 7.177], [12.722, 10.688, 8.821], [8.973, 4.25, 0.596]]}}, "structure_relaxed_by_dft": {"cubic_cell_side_angstrom": 14.613, "positions_angstrom": {"As": [[0.174, 14.514, 8.431], [11.933, 8.143, 5.921], [11.375, 10.156, 13.269], [2.958, 2.799, 1.829], [0.746, 3.817, 12.944], [10.265, 8.08, 9.272], [2.201, 0.33, 13.765], [5.713, 9.527, 8.704]], "Se": [[11.403, 14.613, 10.336], [0.291, 0.836, 3.404], [11.376, 10.47, 5.571], [5.776, 9.113, 2.48], [9.548, 0.862, 3.441], [13.09, 3.06, 13.002], [3.228, 1.497, 9.609], [6.996, 12.193, 14.572], [5.005, 8.932, 12.29], [3.922, 10.27, 13.839], [9.156, 6.5, 4.542], [0.143, 6.382, 6.889], [1.098, 8.711, 9.42], [7.067, 3.881, 14.079], [2.451, 1.642, 3.885], [8.757, 8.643, 11.068], [14.305, 8.324, 5.603], [13.49, 1.023, 14.112], [2.594, 11.55, 12.371], [6.654, 1.608, 9.915], [7.901, 0.192, 11.191], [6.283, 7.179, 1.277], [13.561, 1.86, 5.047], [13.299, 13.552, 6.836], [3.277, 7.266, 11.89], [7.025, 1.468, 6.344], [3.681, 13.634, 12.349], [0.541, 5.66, 14.502], [11.395, 2.125, 2.419], [8.37, 11.635, 3.531], [4.219, 3.991, 12.463], [5.653, 5.14, 9.369], [0.283, 3.763, 9.348], [5.146, 9.562, 6.375], [13.759, 11.915, 10.51], [9.879, 5.694, 9.29], [11.823, 12.534, 13.478], [13.07, 11.347, 4.179], [10.504, 13.911, 4.885], [11.297, 7.215, 3.792], [2.048, 0.433, 6.98], [9.975, 1.302, 11.633], [10.169, 2.507, 0.519], [9.601, 10.754, 11.73], [0.197, 14.434, 12.565], [6.498, 0.064, 4.445], [0.115, 12.011, 5.701], [10.615, 13.233, 0.744], [0.852, 4.927, 5.225], [1.151, 12.544, 9.446], [4.723, 1.991, 11.587], [7.787, 10.636, 8.128], [7.778, 9.445, 3.796], [7.019, 5.696, 7.452], [5.35, 6.251, 5.967], [9.957, 3.358, 6.579], [3.105, 5.116, 2.5], [1.417, 8.629, 11.778], [5.13, 13.209, 7.971], [0.221, 8.82, 1.912], [8.978, 8.842, 7.278], [4.936, 2.523, 6.552], [9.674, 14.298, 7.033], [14.612, 12.508, 1.184], [9.858, 7.619, 0.426], [10.387, 9.875, 0.828], [2.828, 6.019, 0.32], [7.699, 7.834, 14.127], [4.729, 11.57, 9.596], [2.122, 13.427, 1.13], [8.199, 4.523, 12.062], [0.123, 10.364, 0.165], [5.163, 0.488, 0.435], [0.326, 5.315, 11.092], [11.282, 1.057, 8.233], [6.94, 12.529, 5.285], [5.341, 2.305, 1.914], [5.63, 13.089, 1.658], [4.964, 4.116, 4.853], [2.495, 8.761, 2.514], [9.101, 4.22, 4.441], [2.569, 3.559, 8.811], [13.382, 8.449, 9.446], [13.461, 4.097, 4.307], [2.775, 9.263, 6.191], [8.589, 13.866, 14.349], [3.29, 13.109, 6.507], [2.588, 10.441, 4.181], [6.83, 6.177, 11.102], [11.325, 4.957, 7.506], [12.73, 10.675, 8.832], [8.74, 4.405, 1.011]]}}, "run_times": ["melt and quench on a learned NEP in LAMMPS, and an anneal on PET-MAD-S 1.6, 6 runs (100 atoms): 980 to 1,199 s each on 4 vCPUs (AMD EPYC, Intel Xeon).", "r²SCAN+rVV10 relaxation in VASP, 6 runs (100 atoms): 389 to 2,600 s each on 16 vCPUs (AMD EPYC, Intel Xeon).", "r²SCAN response to a field in VASP, 4 runs (100 atoms): 1,420 to 2,636 s each on 16 vCPUs (AMD EPYC, Intel Xeon).", "r²SCAN+rVV10 force constants in VASP, 4 runs (100 atoms): 351 to 512 s each on 16 vCPUs (AMD EPYC).", "r²SCAN+rVV10 elastic constants in VASP, 6 runs (100 atoms): 729 to 1,267 s each on 16 vCPUs (AMD EPYC).", "HSE06 levels in VASP, 4 runs (100 atoms): 146 to 219 s each on 16 vCPUs (AMD EPYC).", "r²SCAN optical spectrum in VASP, 4 runs (100 atoms): 452 to 950 s each on 16 vCPUs (AMD EPYC, Intel Xeon)."]}